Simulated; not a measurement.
{"formula": "NaAl11O17", "space_group": "P6_3/mmc", "property": "the elastic constants, and the bulk, shear and Young's moduli, in a hybrid", "method": {"name": "small strains in a hybrid, starting from the crystal as relaxed in B3LYP", "program": "dft", "run_in": "B3LYP", "in_general": "The crystal is strained slightly along each independent direction, in the hybrid that relaxed it and its own magnetic order. Each cell's atoms are relaxed on a coarse k-mesh, and r²SCAN's change of stress on a fine one corrects for that, except in a magnetic or correlated insulator, or where a strain nearly closes r²SCAN's gap. The moduli are Hill's means at 0 K. The DFT code relaxes the crystal and each strained cell's atoms, and gives the stresses. Our own scripts combine them and fit the constants.", "caveats": ["Real β-alumina has extra Na and O, disordered in its conducting planes. This is the ideal NaAl₁₁O₁₇."]}, "values": {"bulk_modulus_in_GPa": null, "shear_modulus_in_GPa": null, "Young's_modulus_in_GPa": null}, "structure": {"cell": {"a": 5.621, "c": 22.685}, "sites": [["Na", "2c", "1/3", "2/3", 0.25], ["Al", "2a", 0, 0, 0], ["Al", "4f", "1/3", "2/3", 0.5245], ["Al", "4f", "1/3", "2/3", 0.6757], ["Al", "12k", 0.1677, 0.3354, 0.107], ["O", "2d", "1/3", "2/3", 0.75], ["O", "4e", 0, 0, 0.1406], ["O", "4f", "1/3", "2/3", 0.0558], ["O", "12k", 0.1576, 0.3152, 0.5496], ["O", "12k", 0.497, 0.994, 0.146]], "relaxed_in": "B3LYP", "starting_structure": "a calculated one from the Materials Project"}, "notes_on_the_results": {"notes": ["There are no elastic constants in B3LYP. The strained cells are first relaxed in r²SCAN, from the hybrid's structure. There a strain of about 1% moves atoms by up to 0.49 Å, too far for the stresses to be taken as linear in it. So in that functional, and at that lattice, the crystal is very soft along that motion, or unstable."]}, "run_times": {"this_calculation": ["r²SCAN relaxation in a fixed cell for the elastic constants, 5 runs (58 atoms, 50 k-points): from 19 s (4 steps) to 72 s (7 steps) on 16 vCPUs, summing to 4.2 min."]}}